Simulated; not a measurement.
{"formula": "CuAg2Zn", "space_group": "P4mm", "property": "orbital make-up of the electronic states", "method": {"name": "r²SCAN, with Löwdin's projections of the states", "program": "our DFT code", "known_error": "In our tests on 61 crystals, our DFT code and VASP agreed within 0.05 eV on a centre and 1 point on a share nine times in ten, but another choice of orbitals often changes a share by 10 to 60% of itself, and typically moves a centre by 0.1 eV, or by 0.3 for an early metal's d and 0.7 for a metal's p."}, "notes": ["Our DFT code projects the states on free atoms' orbitals, made orthogonal by Löwdin's method, and our own script averages over energy, so counts and shares are approximate.", "A shell's centre is the mean energy of the middle 80% of its filled states, over all its element's atoms, and its marks are the means around their 10% and 90% points. Its count includes its share of the bonds, so a formally empty shell has one too.", "In our tests against measurement (in arXiv:1505.05245 and arXiv:2007.11150), r²SCAN put the d states of Zn and Cd 1.6 to 3.2 eV too high.", "Energies are from the Fermi level, and states are counted down to −12 eV, or −17 for Zn 3d. A shell may have gaps between its marks, so its centre is a mean and needn't be a level. Weight in a distant band can pull a mark far out, and the centre too.", "Densities of states are of both spins, and are converged to about 5%, except beside narrow peaks and in dips. Those at the Fermi level are averaged over about 0.1 eV, so beside a steep edge they take in its tail."], "caution": "Some of these results are doubtful; see the notes after them.", "values": {"filled_shells": {"Cu 3d": {"electrons_per_atom": 9.8, "centre_eV": -3.02, "lower_mark_eV": -4.4, "upper_mark_eV": -2.3}, "Ag 4d": {"electrons_per_atom": 9.9, "centre_eV": -5.0, "lower_mark_eV": -6.3, "upper_mark_eV": -3.5}, "Zn 3d": {"electrons_per_atom": 10.0, "centre_eV": -7.75, "lower_mark_eV": -8.1, "upper_mark_eV": -7.0}}, "states_at_the_fermi_level_per_eV_per_atom": 0.26, "mean_states_per_eV_per_atom_in_ranges_from_the_fermi_level": {"−1.5 to 0 eV": 0.29, "−0.3 to 0 eV": 0.28, "0 to 0.3 eV": 0.27, "0 to 1.5 eV": 0.24}, "shares_at_the_fermi_level_percent": {"Cu 3d": 8, "Ag 4d": 8, "Zn 3d": 1, "the rest": 84}, "states_at_the_fermi_level_per_eV_per_atom_of_its_element": {"Cu 3d": 0.081, "Ag 4d": 0.04, "Zn 3d": 0.006}}, "structure": {"cell": {"a": 2.912, "c": 7.027}, "sites": [["Cu", "1a", 0, 0, 0], ["Ag", "1a", 0, 0, 0.4601], ["Ag", "1b", 0.5, 0.5, 0.7525], ["Zn", "1b", 0.5, 0.5, 0.2027]], "relaxed_in": "r²SCAN", "starting_structure": "a calculated one from the Alexandria database"}, "ground_state": {"method": "r²SCAN", "program": "our DFT code", "energy_above_hull_meV_per_atom": 53, "magnetic_order": "none"}, "repeats": [{"of": "the analysis of the shells", "report": ["Our own script projected VASP's r²SCAN states of our DFT code's structure on free atoms' orbitals, made orthogonal by Löwdin's method, so counts and shares are approximate.", "Filled states per atom, of the shells that this analysis covers, with their centre, and in brackets their mean energies around the 10% and the 90% mark: Cu 3d, 9.8 electrons at −3.03 eV (−4.44 to −2.35); Ag 4d, 9.9 electrons at −5.00 eV (−6.26 to −3.51); Zn 3d, 10.0 electrons at −7.76 eV (−8.06 to −7.06).", "Energies are from the Fermi level, and states are counted down to −12 eV, or −17 for Zn 3d. A shell may have gaps between its marks, and a little weight in a distant band can pull either one far out."]}, {"of": "the analysis of the Fermi level", "report": ["Our own script projected VASP's r²SCAN states of our DFT code's structure on free atoms' orbitals, made orthogonal by Löwdin's method, so counts and shares are approximate.", "States at the Fermi level, per eV and per atom of each element: Cu 3d 0.079, Ag 4d 0.040 and Zn 3d 0.005. So the states there are 8% Cu 3d, 8% Ag 4d, 1% Zn 3d and 84% in other orbitals.", "All the states, of both spins, per eV and atom: 0.261 at the Fermi level. Below it they average 0.279 over 0.3 eV and 0.287 over 1.5 eV, and above it 0.265 and 0.239.", "Within 1.5 eV of the Fermi level, and averaged over about 0.1 eV, that density is highest (0.31) at −1.20 eV. It is lowest (0.21) at the upper end of that range."]}], "notes_on_the_results": {"notes": ["Within 1.5 eV of the Fermi level the density of states, per eV and atom and averaged over about 0.1 eV, is highest (0.31) at −1.20 eV. Within 1.5 eV of the Fermi level it is lowest (0.21) at the upper end of that range.", "The rest of the states lies in shells that aren't named, such as most elements' outer s, or in no orbital, as between the atoms. At the Fermi level it is so large that the named shells are a poor description. Most metals' empty p shells aren't projected on, so their neighbours' counts and shares take in part of that weight."]}, "run_times": {"this_property": ["Our DFT code, r²SCAN single point with density of states (4 atoms, 720 k-points, 4,840-point k-mesh for the density of states): 32 s on 4 vCPUs (AMD EPYC)."]}}